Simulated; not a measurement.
{"formula": "ZnInAlTeSe3", "space_group": "P1", "property": "refractive index and optical absorption", "method": {"name": "r²SCAN+rVV10 by independent particles, moved to HSE06's gap, without excitons, local fields, phonons or spin–orbit coupling", "program": "dft", "known_error": "In our tests on 54 crystals with direct gaps over 1.2 eV, it missed the refractive index measured below the gap by 3% on average, while Abbe numbers were about a quarter too high, and absorption near the edge was often only half the measured."}, "notes": ["If p, d or f levels of Te form a band edge, spin–orbit coupling mixes them, which can shrink the spread between polarisations.", "The onsets share the error of HSE06's gap. In our tests on 150 semiconductors to which it gave 1 to 4 eV, HSE06 missed the measured gap by 0.3 eV on average, and was up to about 1 eV too narrow in ionic ones.", "The remaining notes are on the crystal's structure and ground state.", "The gap in r²SCAN+rVV10 is typically 20 to 30% too narrow, by our tests."], "caution": "Some of these results are doubtful; see the notes after them.", "values": {"refractive_index_at_long_wavelengths": 2.61, "electronic_permittivity": 6.84, "refractive_index_at_589_nm": 2.89, "refractive_index_at_589_nm_by_polarisation": {"at 52° from a": 2.82, "at 53° from b": 2.85, "at 44° from a": 3.01}, "birefringence_at_long_wavelengths": 0.076, "birefringence_at_589_nm": 0.194, "abbe_number": null, "onset_of_direct_absorption_at_1_per_μm_eV": 2.29, "onset_above_band_gap_eV": 0.14, "onset_of_direct_absorption_at_10_per_μm_eV": 2.93, "direct_absorption_at_589_nm_per_μm": 0, "efficiency_of_an_ideal_solar_cell_0.5_μm_thick_by_direct_absorption_percent": 15.8}, "structure": {"cell": {"a": 5.679, "b": 5.689, "c": 7, "alpha": 112.79, "beta": 113.14, "gamma": 90.7}, "sites": [["Zn", "1a", 0, 0, 0], ["In", "1a", 0.2275, 0.7398, 0.4872], ["Al", "1a", 0.4854, 0.516, 0.0021], ["Te", "1a", 0.6385, 0.1592, 0.73], ["Se", "1a", 0.1011, 0.6071, 0.7556], ["Se", "1a", 0.3877, 0.3604, 0.2429], ["Se", "1a", 0.8361, 0.891, 0.2421]], "relaxed_in": "r²SCAN+rVV10", "starting_structure": "a calculated one from the Open Quantum Materials Database"}, "ground_state": {"method": "r²SCAN+rVV10", "program": "dft", "energy_above_hull_meV_per_atom": 33, "magnetic_order": "none"}, "notes_on_the_results": {"notes": ["Every transition is moved up by 0.42 eV, which makes the least direct gap 2.15 eV, as in HSE06. That is also its band gap.", "The transition across r²SCAN+rVV10's least direct gap, at Γ, is allowed: its Kane energy 2|p|²/m is 3.33 eV, as a mean over polarisations.", "Some polarisation reaches 1 per μm at 2.18 eV, and at 2.54 eV all of them do, a spread of 0.37 eV. The first polarisation lies at 27° from c and the last at 58° from a, 88° apart.", "Up to 9 eV, the mean ε₂, smoothed, has a peak of 12 at 5.7 eV.", "The mean index rises by 0.2981 from 656 to 486 nm, for an Abbe number of 6.4, which doesn't count, since the crystal absorbs at or near those wavelengths.", "Sunlight (AM1.5G) offers 11.4 mA/cm² above the band gap of 2.15 eV, of which a film 500 nm thick on a mirror, with no reflection at its front, absorbs 9.3. With only the radiative loss of a perfect absorber with that gap, a film's efficiency would be 15.8%.", "Spin–orbit coupling, which is left out, narrows the least direct gap by 0.10 eV, and may move the onsets by as much. The absorption at 589 nm could then be much stronger."]}, "run_times": {"this_property": ["HSE06 single point with band energies (7 atoms, 4×4×4 k-mesh, bands at 2 k-points): 33 s on 16 vCPUs (AMD EPYC).", "r²SCAN+rVV10 single point with independent-particle optics, 2 runs (7 atoms, 100 k-points): 43 s (1 k-point for the optics, 14 empty bands) and 11 min (35 empty bands) on 4 vCPUs (AMD EPYC).", "Together these used 56 vCPU-minutes."]}}